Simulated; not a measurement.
{"material": "amorphous Si₀.₉P₀.₁O₂.₀₅ on GaN", "family": "amorphous insulators on GaN and silicon carbide", "design": {"channel": "GaN", "host": "Si", "guest": "P", "share": 0.1, "nitrogen": 0}, "what": "one periodic stack of amorphous Si₀.₉P₀.₁O₂.₀₅ and GaN(0001), with two interfaces", "formula": "Ga120H18N120O91P4Si36", "method": "Quenched from the melt with the learned potential PET-MAD, and partly relaxed in r²SCAN with the channel's inner planes held. The barriers use this stack's line-up, HSE06 edges for the channel, and dielectric-dependent PBE0 edges for the vibrating glass. The channel is two mirrored halves, whose backs are capped with hydrogen and face each other across a gap.", "check_against_measurements": {"summary": "Barriers for holes were compared with 18 photoemission values from three groups, mostly of simple oxides on GaN. A change of insulator within one group's values was 0.63 eV off, against 1.03 eV for predicting no change, but among the metal oxides alone it was hardly better than predicting no change. Barriers for electrons failed the same check (1.6 eV off, no better than no change), and oxynitrides, the interface's own dipole and the other properties are unchecked.", "properties": {"barrier for holes": {"bar": "missed, with an error in a change of 0.63 eV, where 0.5 was allowed and predicting no change gives 1.03", "least_change_taken_as_resolved": "0.65 eV"}}, "failed": {"barrier for electrons": "an error in a change of 1.63 eV, against a bar of 0.50 and 1.60 for predicting no change"}}, "known_limit": "Against 12 measured cases on GaN and SiC, ten of this method's conduction edges were within about 0.8 eV, as often high as low. MgO's was about 3 eV too low, and that of an oxide of Al and Ti 1.5 eV too high. So a change in the barrier for electrons between insulators was no better than predicting none.", "caveats": ["By our own rule, a cell is partly crystallised if its cations' strongest Bragg peak is over half a perfect crystal's. Glassy ones have 0.15 to 0.4 of it, and some lie between.", "The hybrid's gaps of these glasses can miss those of real films by about 2 eV either way. Silica's is 9.9 eV against a measured 8.9 (Afanas'ev and Stesmans, 2000), and MgO's barriers on GaN are 2.3 eV for holes and 0.1 for electrons, against a measured 1.2 and 2.8 (Supardan and colleagues, 2019)."], "against_photoemission": "This very pair wasn't compared. In the check's SiO₂ on GaN, the barrier for holes is within 0.1 eV of the median of 2 series of measurements (whose values span 1.2 eV). This design may miss by another amount.", "quench_ps": 13.8, "partly_crystallised": false, "strongest_bragg_peak_of_the_cations": 0.152, "barriers_ev": {"electrons": 4.968, "holes": 1.598}, "r2scan_gap_at_one_k_point_ev": 1.418, "largest_force_left_ev_angstrom": 0.043, "structure_from_learned_potential": {"lattice_angstrom": [[9.567, 5.524, 0.0], [-9.567, 5.524, 0.0], [0.0, 0.0, 47.216]], "sites_fractional": [["Ga", 0.9893, 0.4904, 0.5959], ["Ga", 0.1681, 0.8312, 0.5943], ["Ga", 0.9978, 0.9986, 0.5931], ["Ga", 0.1693, 0.3279, 0.595], ["Ga", 0.3254, 0.6616, 0.5942], ["Ga", 0.3407, 0.1645, 0.5929], ["Ga", 0.4988, 0.501, 0.594], ["Ga", 0.6638, 0.8292, 0.592], ["Ga", 0.4937, 0.9923, 0.594], ["Ga", 0.6682, 0.3331, 0.5885], ["Ga", 0.8383, 0.6661, 0.5957], ["Ga", 0.828, 0.1567, 0.5974], ["N", 0.1549, 0.6571, 0.5805], ["N", 0.3344, 0.998, 0.5793], ["N", 0.1721, 0.1651, 0.5811], ["N", 0.329, 0.4956, 0.5807], ["N", 0.4938, 0.8259, 0.5796], ["N", 0.5025, 0.3365, 0.5798], ["N", 0.6695, 0.664, 0.5815], ["N", 0.8306, 0.9979, 0.5797], ["N", 0.6656, 0.1635, 0.5816], ["N", 0.8314, 0.4995, 0.579], ["N", 0.0021, 0.8344, 0.5811], ["N", 0.9981, 0.3243, 0.584], ["Ga", 0.1649, 0.6654, 0.5396], ["Ga", 0.3334, 0.9993, 0.5387], ["Ga", 0.1675, 0.1667, 0.5393], ["Ga", 0.3324, 0.4997, 0.5394], ["Ga", 0.4986, 0.832, 0.5389], ["Ga", 0.4996, 0.334, 0.5384], ["Ga", 0.6677, 0.6662, 0.5396], ["Ga", 0.833, 0.0003, 0.539], ["Ga", 0.6668, 0.1649, 0.5393], ["Ga", 0.8345, 0.5015, 0.5384], ["Ga", 0.0007, 0.8334, 0.5396], ["Ga", 0.9996, 0.3321, 0.5405], ["N", 0.0, 0.5, 0.5257], ["N", 0.1667, 0.8333, 0.5257], ["N", 0.0, 0.0, 0.5257], ["N", 0.1667, 0.3333, 0.5257], ["N", 0.3333, 0.6667, 0.5257], ["N", 0.3333, 0.1667, 0.5257], ["N", 0.5, 0.5, 0.5257], ["N", 0.6667, 0.8333, 0.5257], ["N", 0.5, 0.0, 0.5257], ["N", 0.6667, 0.3333, 0.5257], ["N", 0.8333, 0.6667, 0.5257], ["N", 0.8333, 0.1667, 0.5257], ["Ga", 0.0, 0.5, 0.4842], ["Ga", 0.1667, 0.8333, 0.4842], ["Ga", 0.0, 0.0, 0.4842], ["Ga", 0.1667, 0.3333, 0.4842], ["Ga", 0.3333, 0.6667, 0.4842], ["Ga", 0.3333, 0.1667, 0.4842], ["Ga", 0.5, 0.5, 0.4842], ["Ga", 0.6667, 0.8333, 0.4842], ["Ga", 0.5, 0.0, 0.4842], ["Ga", 0.6667, 0.3333, 0.4842], ["Ga", 0.8333, 0.6667, 0.4842], ["Ga", 0.8333, 0.1667, 0.4842], ["N", 0.1667, 0.6667, 0.4707], ["N", 0.3333, 1.0, 0.4707], ["N", 0.1667, 0.1667, 0.4707], ["N", 0.3333, 0.5, 0.4707], ["N", 0.5, 0.8333, 0.4707], ["N", 0.5, 0.3333, 0.4707], ["N", 0.6667, 0.6667, 0.4707], ["N", 0.8333, 1.0, 0.4707], ["N", 0.6667, 0.1667, 0.4707], ["N", 0.8333, 0.5, 0.4707], ["N", 0.0, 0.8333, 0.4707], ["N", 1.0, 0.3333, 0.4707], ["Ga", 0.1667, 0.6667, 0.4292], ["Ga", 0.3333, 1.0, 0.4292], ["Ga", 0.1667, 0.1667, 0.4292], ["Ga", 0.3333, 0.5, 0.4292], ["Ga", 0.5, 0.8333, 0.4292], ["Ga", 0.5, 0.3333, 0.4292], ["Ga", 0.6667, 0.6667, 0.4292], ["Ga", 0.8333, 1.0, 0.4292], ["Ga", 0.6667, 0.1667, 0.4292], ["Ga", 0.8333, 0.5, 0.4292], ["Ga", 0.0, 0.8333, 0.4292], ["Ga", 1.0, 0.3333, 0.4292], ["N", 0.0, 0.5, 0.4157], ["N", 0.1667, 0.8333, 0.4157], ["N", 0.0, 0.0, 0.4157], ["N", 0.1667, 0.3333, 0.4157], ["N", 0.3333, 0.6667, 0.4157], ["N", 0.3333, 0.1667, 0.4157], ["N", 0.5, 0.5, 0.4157], ["N", 0.6667, 0.8333, 0.4157], ["N", 0.5, 0.0, 0.4157], ["N", 0.6667, 0.3333, 0.4157], ["N", 0.8333, 0.6667, 0.4157], ["N", 0.8333, 0.1667, 0.4157], ["Ga", 0.0, 0.5, 0.3742], ["Ga", 0.1667, 0.8333, 0.3742], ["Ga", 0.0, 0.0, 0.3742], ["Ga", 0.1667, 0.3333, 0.3742], ["Ga", 0.3333, 0.6667, 0.3742], ["Ga", 0.3333, 0.1667, 0.3742], ["Ga", 0.5, 0.5, 0.3742], ["Ga", 0.6667, 0.8333, 0.3742], ["Ga", 0.5, 0.0, 0.3742], ["Ga", 0.6667, 0.3333, 0.3742], ["Ga", 0.8333, 0.6667, 0.3742], ["Ga", 0.8333, 0.1667, 0.3742], ["N", 0.1667, 0.6667, 0.3607], ["N", 0.3333, 1.0, 0.3607], ["N", 0.1667, 0.1667, 0.3607], ["N", 0.3333, 0.5, 0.3607], ["N", 0.5, 0.8333, 0.3607], ["N", 0.5, 0.3333, 0.3607], ["N", 0.6667, 0.6667, 0.3607], ["N", 0.8333, 1.0, 0.3607], ["N", 0.6667, 0.1667, 0.3607], ["N", 0.8333, 0.5, 0.3607], ["N", 0.0, 0.8333, 0.3607], ["N", 1.0, 0.3333, 0.3607], ["H", 0.3333, 1.0, 0.3391], ["H", 0.1667, 0.1667, 0.3391], ["H", 0.3333, 0.5, 0.3391], ["H", 0.5, 0.8333, 0.3391], ["H", 0.6667, 0.6667, 0.3391], ["H", 0.6667, 0.1667, 0.3391], ["H", 0.8333, 0.5, 0.3391], ["H", 0.0, 0.8333, 0.3391], ["H", 1.0, 0.3333, 0.3391], ["Ga", 0.01, 0.5067, 0.0027], ["Ga", 0.1701, 0.8453, 0.0025], ["Ga", 0.9967, 0.993, 0.9993], ["Ga", 0.1688, 0.3283, 0.9979], ["Ga", 0.3389, 0.671, 0.0002], ["Ga", 0.3344, 0.1608, 0.0011], ["Ga", 0.5042, 0.5025, 0.0031], ["Ga", 0.6703, 0.835, 0.9971], ["Ga", 0.5059, 0.0024, 0.9999], ["Ga", 0.6757, 0.3366, 0.0024], ["Ga", 0.8375, 0.6724, 0.0012], ["Ga", 0.8565, 0.1728, 0.0006], ["N", 0.1718, 0.6764, 0.0135], ["N", 0.3436, 0.0044, 0.0154], ["N", 0.1661, 0.1607, 0.0127], ["N", 0.336, 0.5016, 0.0136], ["N", 0.5042, 0.837, 0.0132], ["N", 0.5047, 0.3321, 0.0138], ["N", 0.6696, 0.6701, 0.0137], ["N", 0.8318, 0.9996, 0.0142], ["N", 0.6809, 0.1712, 0.0114], ["N", 0.8398, 0.5037, 0.0139], ["N", 0.9987, 0.8318, 0.0157], ["N", 0.0127, 0.3438, 0.015], ["Ga", 0.168, 0.6686, 0.0553], ["Ga", 0.335, 0.0007, 0.0559], ["Ga", 0.1657, 0.1655, 0.0545], ["Ga", 0.3327, 0.5, 0.0549], ["Ga", 0.501, 0.8337, 0.0545], ["Ga", 0.5, 0.3327, 0.0556], ["Ga", 0.6675, 0.6686, 0.0551], ["Ga", 0.8324, 0.9989, 0.0549], ["Ga", 0.6687, 0.1664, 0.0546], ["Ga", 0.8346, 0.5013, 0.0556], ["Ga", 0.9996, 0.8336, 0.0559], ["Ga", 0.0019, 0.3343, 0.0557], ["N", 0.0, 0.5, 0.0686], ["N", 0.1667, 0.8333, 0.0686], ["N", 0.0, 0.0, 0.0686], ["N", 0.1667, 0.3333, 0.0686], ["N", 0.3333, 0.6667, 0.0686], ["N", 0.3333, 0.1667, 0.0686], ["N", 0.5, 0.5, 0.0686], ["N", 0.6667, 0.8333, 0.0686], ["N", 0.5, 0.0, 0.0686], ["N", 0.6667, 0.3333, 0.0686], ["N", 0.8333, 0.6667, 0.0686], ["N", 0.8333, 0.1667, 0.0686], ["Ga", 0.0, 0.5, 0.11], ["Ga", 0.1667, 0.8333, 0.11], ["Ga", 0.0, 0.0, 0.11], ["Ga", 0.1667, 0.3333, 0.11], ["Ga", 0.3333, 0.6667, 0.11], ["Ga", 0.3333, 0.1667, 0.11], ["Ga", 0.5, 0.5, 0.11], ["Ga", 0.6667, 0.8333, 0.11], ["Ga", 0.5, 0.0, 0.11], ["Ga", 0.6667, 0.3333, 0.11], ["Ga", 0.8333, 0.6667, 0.11], ["Ga", 0.8333, 0.1667, 0.11], ["N", 0.1667, 0.6667, 0.1236], ["N", 0.3333, 1.0, 0.1236], ["N", 0.1667, 0.1667, 0.1236], ["N", 0.3333, 0.5, 0.1236], ["N", 0.5, 0.8333, 0.1236], ["N", 0.5, 0.3333, 0.1236], ["N", 0.6667, 0.6667, 0.1236], ["N", 0.8333, 1.0, 0.1236], ["N", 0.6667, 0.1667, 0.1236], ["N", 0.8333, 0.5, 0.1236], ["N", 0.0, 0.8333, 0.1236], ["N", 1.0, 0.3333, 0.1236], ["Ga", 0.1667, 0.6667, 0.165], ["Ga", 0.3333, 1.0, 0.165], ["Ga", 0.1667, 0.1667, 0.165], ["Ga", 0.3333, 0.5, 0.165], ["Ga", 0.5, 0.8333, 0.165], ["Ga", 0.5, 0.3333, 0.165], ["Ga", 0.6667, 0.6667, 0.165], ["Ga", 0.8333, 1.0, 0.165], ["Ga", 0.6667, 0.1667, 0.165], ["Ga", 0.8333, 0.5, 0.165], ["Ga", 0.0, 0.8333, 0.165], ["Ga", 1.0, 0.3333, 0.165], ["N", 0.0, 0.5, 0.1786], ["N", 0.1667, 0.8333, 0.1786], ["N", 0.0, 0.0, 0.1786], ["N", 0.1667, 0.3333, 0.1786], ["N", 0.3333, 0.6667, 0.1786], ["N", 0.3333, 0.1667, 0.1786], ["N", 0.5, 0.5, 0.1786], ["N", 0.6667, 0.8333, 0.1786], ["N", 0.5, 0.0, 0.1786], ["N", 0.6667, 0.3333, 0.1786], ["N", 0.8333, 0.6667, 0.1786], ["N", 0.8333, 0.1667, 0.1786], ["Ga", 0.0, 0.5, 0.22], ["Ga", 0.1667, 0.8333, 0.22], ["Ga", 0.0, 0.0, 0.22], ["Ga", 0.1667, 0.3333, 0.22], ["Ga", 0.3333, 0.6667, 0.22], ["Ga", 0.3333, 0.1667, 0.22], ["Ga", 0.5, 0.5, 0.22], ["Ga", 0.6667, 0.8333, 0.22], ["Ga", 0.5, 0.0, 0.22], ["Ga", 0.6667, 0.3333, 0.22], ["Ga", 0.8333, 0.6667, 0.22], ["Ga", 0.8333, 0.1667, 0.22], ["N", 0.1667, 0.6667, 0.2336], ["N", 0.3333, 1.0, 0.2336], ["N", 0.1667, 0.1667, 0.2336], ["N", 0.3333, 0.5, 0.2336], ["N", 0.5, 0.8333, 0.2336], ["N", 0.5, 0.3333, 0.2336], ["N", 0.6667, 0.6667, 0.2336], ["N", 0.8333, 1.0, 0.2336], ["N", 0.6667, 0.1667, 0.2336], ["N", 0.8333, 0.5, 0.2336], ["N", 0.0, 0.8333, 0.2336], ["N", 1.0, 0.3333, 0.2336], ["H", 0.3333, 1.0, 0.2552], ["H", 0.1667, 0.1667, 0.2552], ["H", 0.3333, 0.5, 0.2552], ["H", 0.5, 0.8333, 0.2552], ["H", 0.6667, 0.6667, 0.2552], ["H", 0.6667, 0.1667, 0.2552], ["H", 0.8333, 0.5, 0.2552], ["H", 0.0, 0.8333, 0.2552], ["H", 1.0, 0.3333, 0.2552], ["O", 0.663, 0.5134, 0.9141], ["O", 0.2007, 0.1844, 0.7234], ["O", 0.0707, 0.3543, 0.8195], ["O", 0.8817, 0.6661, 0.6327], ["O", 0.2887, 0.8311, 0.8025], ["O", 0.9855, 0.0352, 0.6301], ["Si", 0.8918, 0.5623, 0.714], ["O", 0.4535, 0.2112, 0.7321], ["O", 0.0216, 0.5555, 0.8109], ["O", 0.593, 0.7853, 0.9617], ["Si", 0.1398, 0.8126, 0.7425], ["O", 0.1833, 0.7339, 0.851], ["O", 0.396, 0.3052, 0.671], ["O", 0.9007, 0.4382, 0.631], ["O", 0.0025, 0.4137, 0.876], ["O", 0.1679, 0.9414, 0.9702], ["O", 0.3399, 0.8007, 0.677], ["O", 0.0296, 0.8972, 0.9215], ["O", 0.7339, 0.3935, 0.9578], ["Si", 0.0392, 0.1381, 0.7171], ["O", 0.897, 0.9128, 0.7854], ["O", 0.5629, 0.8733, 0.9104], ["O", 0.1976, 0.2948, 0.6381], ["O", 0.7796, 0.1071, 0.636], ["Si", 0.6975, 0.5208, 0.9471], ["O", 0.1414, 0.7425, 0.9382], ["O", 0.3121, 0.0009, 0.8352], ["Si", 0.4455, 0.0994, 0.9396], ["O", 0.8483, 0.6503, 0.7819], ["Si", 0.3491, 0.3961, 0.8502], ["O", 0.2347, 0.8536, 0.63], ["Si", 0.6126, 0.2105, 0.8852], ["O", 0.4224, 0.762, 0.8313], ["O", 0.9106, 0.0569, 0.9213], ["Si", 0.0377, 0.6733, 0.8346], ["O", 0.4998, 0.4789, 0.8678], ["O", 0.0142, 0.7244, 0.7201], ["O", 0.3953, 0.3481, 0.9157], ["O", 0.027, 0.1354, 0.6824], ["O", 0.02, 0.4964, 0.9601], ["Si", 0.3876, 0.3379, 0.9491], ["O", 0.9296, 0.9893, 0.7309], ["O", 0.3307, 0.2925, 0.7702], ["O", 0.9568, 0.4626, 0.7209], ["O", 0.2958, 0.6443, 0.9629], ["O", 0.2431, 0.5719, 0.7925], ["Si", 0.3538, 0.4099, 0.6544], ["O", 0.9087, 0.5143, 0.9146], ["Si", 0.3852, 0.164, 0.8399], ["Si", 0.7203, 0.5973, 0.7598], ["Si", 0.0533, 0.4128, 0.7364], ["O", 0.419, 0.1836, 0.6287], ["O", 0.6247, 0.9322, 0.6752], ["Si", 0.5785, 0.9551, 0.7735], ["O", 0.9865, 0.2069, 0.9692], ["O", 0.7392, 0.3591, 0.877], ["Si", 0.9225, 0.5683, 0.6514], ["O", 0.6331, 0.7465, 0.8123], ["Si", 0.5995, 0.7708, 0.9279], ["O", 0.4958, 0.0262, 0.9619], ["Si", 0.1409, 0.4324, 0.8914], ["Si", 0.3603, 0.541, 0.7112], ["Si", 0.2401, 0.7365, 0.6496], ["Si", 0.3306, 0.8577, 0.8377], ["Si", 0.8741, 0.4101, 0.9406], ["O", 0.0102, 0.7929, 0.8217], ["O", 0.1987, 0.5719, 0.9112], ["P", 0.581, 0.8307, 0.8256], ["O", 0.5411, 0.4705, 0.9626], ["Si", 0.9, 0.9137, 0.9329], ["O", 0.661, 0.8435, 0.6308], ["Si", 0.4471, 0.3747, 0.7946], ["Si", 0.176, 0.6199, 0.9416], ["Si", 0.5721, 0.9382, 0.8791], ["Si", 0.8147, 0.9035, 0.7559], ["Si", 0.2975, 0.7288, 0.7799], ["O", 0.3046, 0.0006, 0.9223], ["O", 0.3995, 0.2008, 0.9601], ["O", 0.4247, 0.9131, 0.8684], ["O", 0.4902, 0.1963, 0.8661], ["O", 0.7559, 0.5243, 0.7335], ["O", 0.4547, 0.7945, 0.768], ["O", 0.7191, 0.9765, 0.7584], ["O", 0.2673, 0.3428, 0.9651], ["O", 0.1904, 0.7069, 0.7543], ["O", 0.4702, 0.4986, 0.6319], ["O", 0.4661, 0.7106, 0.7098], ["P", 0.6491, 0.9657, 0.6432], ["O", 0.6719, 0.1049, 0.8825], ["O", 0.897, 0.9182, 0.9669], ["O", 0.5219, 0.0608, 0.7644], ["O", 0.2871, 0.228, 0.851], ["O", 0.5643, 0.2042, 0.9184], ["O", 0.0012, 0.2528, 0.7282], ["O", 0.9236, 0.5973, 0.8597], ["O", 0.2882, 0.6414, 0.6318], ["O", 0.4692, 0.2602, 0.8124], ["O", 0.8473, 0.2575, 0.9337], ["O", 0.2746, 0.95, 0.7307], ["Si", 0.9656, 0.2074, 0.9348], ["O", 0.089, 0.8697, 0.7684], ["Si", 0.5162, 0.495, 0.901], ["O", 0.2048, 0.0721, 0.6587], ["Si", 0.8976, 0.4738, 0.8804], ["O", 0.6128, 0.9694, 0.8081], ["O", 0.2514, 0.4369, 0.8691], ["O", 0.4942, 0.6145, 0.9157], ["O", 0.5836, 0.486, 0.7771], ["O", 0.4339, 0.0995, 0.6782], ["Si", 0.3554, 0.2829, 0.7366], ["P", 0.3699, 0.1581, 0.66], ["P", 0.0872, 0.4638, 0.8001], ["O", 0.0838, 0.6411, 0.662], ["O", 0.0191, 0.4107, 0.7703], ["O", 0.3198, 0.4905, 0.6783], ["O", 0.5094, 0.9767, 0.7164], ["O", 0.2182, 0.5035, 0.7282], ["O", 0.4214, 0.4448, 0.7244], ["O", 0.3905, 0.4455, 0.8177], ["Si", 0.9606, 0.8096, 0.7904], ["O", 0.5214, 0.9704, 0.6317], ["O", 0.8198, 0.652, 0.9622], ["Si", 0.1571, 0.8945, 0.9373], ["O", 0.7213, 0.7373, 0.748], ["Si", 0.0956, 0.129, 0.6532], ["O", 0.6489, 0.888, 0.856], ["Si", 0.4797, 0.8519, 0.695], ["Si", 0.441, 0.0562, 0.7341], ["O", 0.8381, 0.5324, 0.6813], ["O", 0.7538, 0.795, 0.92], ["O", 0.0977, 0.3126, 0.9158]]}, "structure_after_r2scan": {"lattice_angstrom": [[9.567, 5.524, 0.0], [-9.567, 5.524, 0.0], [0.0, 0.0, 47.216]], "sites_fractional": [["Ga", 0.9888, 0.4907, 0.5961], ["Ga", 0.167, 0.831, 0.5942], ["Ga", 0.9968, 0.9987, 0.5932], ["Ga", 0.1682, 0.3277, 0.5953], ["Ga", 0.3237, 0.6613, 0.5944], ["Ga", 0.3391, 0.1642, 0.5929], ["Ga", 0.497, 0.5005, 0.5943], ["Ga", 0.6625, 0.8288, 0.5924], ["Ga", 0.4931, 0.9921, 0.594], ["Ga", 0.6673, 0.3329, 0.5894], ["Ga", 0.8376, 0.6658, 0.5955], ["Ga", 0.8267, 0.156, 0.5975], ["N", 0.1541, 0.6571, 0.5804], ["N", 0.334, 0.9981, 0.5793], ["N", 0.1709, 0.1653, 0.581], ["N", 0.3275, 0.4955, 0.5807], ["N", 0.4927, 0.8255, 0.5797], ["N", 0.5017, 0.3365, 0.58], ["N", 0.6681, 0.6638, 0.5817], ["N", 0.8294, 0.9974, 0.5797], ["N", 0.6649, 0.1635, 0.5816], ["N", 0.8304, 0.4987, 0.5791], ["N", 0.0013, 0.8347, 0.581], ["N", 0.9968, 0.3239, 0.584], ["Ga", 0.1647, 0.6653, 0.5397], ["Ga", 0.3334, 0.9993, 0.5388], ["Ga", 0.1674, 0.1668, 0.5395], ["Ga", 0.3321, 0.4997, 0.5396], ["Ga", 0.4985, 0.8318, 0.5391], ["Ga", 0.4999, 0.3343, 0.5387], ["Ga", 0.6675, 0.6662, 0.5399], ["Ga", 0.8328, 0.0002, 0.5392], ["Ga", 0.6667, 0.1651, 0.5395], ["Ga", 0.8343, 0.5014, 0.5386], ["Ga", 0.0006, 0.8335, 0.5397], ["Ga", 0.9995, 0.332, 0.5408], ["N", 0.0, 0.5, 0.5257], ["N", 0.1667, 0.8333, 0.5257], ["N", 0.0, 0.0, 0.5257], ["N", 0.1667, 0.3333, 0.5257], ["N", 0.3333, 0.6667, 0.5257], ["N", 0.3333, 0.1667, 0.5257], ["N", 0.5, 0.5, 0.5257], ["N", 0.6667, 0.8333, 0.5257], ["N", 0.5, 0.0, 0.5257], ["N", 0.6667, 0.3333, 0.5257], ["N", 0.8333, 0.6667, 0.5257], ["N", 0.8333, 0.1667, 0.5257], ["Ga", 0.0, 0.5, 0.4842], ["Ga", 0.1667, 0.8333, 0.4842], ["Ga", 0.0, 0.0, 0.4842], ["Ga", 0.1667, 0.3333, 0.4842], ["Ga", 0.3333, 0.6667, 0.4842], ["Ga", 0.3333, 0.1667, 0.4842], ["Ga", 0.5, 0.5, 0.4842], ["Ga", 0.6667, 0.8333, 0.4842], ["Ga", 0.5, 0.0, 0.4842], ["Ga", 0.6667, 0.3333, 0.4842], ["Ga", 0.8333, 0.6667, 0.4842], ["Ga", 0.8333, 0.1667, 0.4842], ["N", 0.1667, 0.6667, 0.4707], ["N", 0.3333, 1.0, 0.4707], ["N", 0.1667, 0.1667, 0.4707], ["N", 0.3333, 0.5, 0.4707], ["N", 0.5, 0.8333, 0.4707], ["N", 0.5, 0.3333, 0.4707], ["N", 0.6667, 0.6667, 0.4707], ["N", 0.8333, 1.0, 0.4707], ["N", 0.6667, 0.1667, 0.4707], ["N", 0.8333, 0.5, 0.4707], ["N", 0.0, 0.8333, 0.4707], ["N", 1.0, 0.3333, 0.4707], ["Ga", 0.1667, 0.6667, 0.4292], ["Ga", 0.3333, 1.0, 0.4292], ["Ga", 0.1667, 0.1667, 0.4292], ["Ga", 0.3333, 0.5, 0.4292], ["Ga", 0.5, 0.8333, 0.4292], ["Ga", 0.5, 0.3333, 0.4292], ["Ga", 0.6667, 0.6667, 0.4292], ["Ga", 0.8333, 1.0, 0.4292], ["Ga", 0.6667, 0.1667, 0.4292], ["Ga", 0.8333, 0.5, 0.4292], ["Ga", 0.0, 0.8333, 0.4292], ["Ga", 1.0, 0.3333, 0.4292], ["N", 0.0, 0.5, 0.4157], ["N", 0.1667, 0.8333, 0.4157], ["N", 0.0, 0.0, 0.4157], ["N", 0.1667, 0.3333, 0.4157], ["N", 0.3333, 0.6667, 0.4157], ["N", 0.3333, 0.1667, 0.4157], ["N", 0.5, 0.5, 0.4157], ["N", 0.6667, 0.8333, 0.4157], ["N", 0.5, 0.0, 0.4157], ["N", 0.6667, 0.3333, 0.4157], ["N", 0.8333, 0.6667, 0.4157], ["N", 0.8333, 0.1667, 0.4157], ["Ga", 0.0, 0.5, 0.3742], ["Ga", 0.1667, 0.8333, 0.3742], ["Ga", 0.0, 0.0, 0.3742], ["Ga", 0.1667, 0.3333, 0.3742], ["Ga", 0.3333, 0.6667, 0.3742], ["Ga", 0.3333, 0.1667, 0.3742], ["Ga", 0.5, 0.5, 0.3742], ["Ga", 0.6667, 0.8333, 0.3742], ["Ga", 0.5, 0.0, 0.3742], ["Ga", 0.6667, 0.3333, 0.3742], ["Ga", 0.8333, 0.6667, 0.3742], ["Ga", 0.8333, 0.1667, 0.3742], ["N", 0.1667, 0.6667, 0.3607], ["N", 0.3333, 1.0, 0.3607], ["N", 0.1667, 0.1667, 0.3607], ["N", 0.3333, 0.5, 0.3607], ["N", 0.5, 0.8333, 0.3607], ["N", 0.5, 0.3333, 0.3607], ["N", 0.6667, 0.6667, 0.3607], ["N", 0.8333, 1.0, 0.3607], ["N", 0.6667, 0.1667, 0.3607], ["N", 0.8333, 0.5, 0.3607], ["N", 0.0, 0.8333, 0.3607], ["N", 1.0, 0.3333, 0.3607], ["H", 0.3333, 1.0, 0.3391], ["H", 0.1667, 0.1667, 0.3391], ["H", 0.3333, 0.5, 0.3391], ["H", 0.5, 0.8333, 0.3391], ["H", 0.6667, 0.6667, 0.3391], ["H", 0.6667, 0.1667, 0.3391], ["H", 0.8333, 0.5, 0.3391], ["H", 0.0, 0.8333, 0.3391], ["H", 1.0, 0.3333, 0.3391], ["Ga", 0.0087, 0.5065, 0.002], ["Ga", 0.1689, 0.8456, 0.002], ["Ga", 0.9953, 0.9929, 0.9987], ["Ga", 0.1685, 0.3296, 0.998], ["Ga", 0.3382, 0.6716, 0.9995], ["Ga", 0.3331, 0.1611, 0.0006], ["Ga", 0.5037, 0.5035, 0.0027], ["Ga", 0.67, 0.8355, 0.9965], ["Ga", 0.5047, 0.003, 0.9995], ["Ga", 0.6745, 0.3373, 0.0018], ["Ga", 0.8362, 0.6724, 0.0006], ["Ga", 0.8549, 0.1726, 1.0], ["N", 0.1704, 0.6763, 0.0133], ["N", 0.3421, 0.0049, 0.0152], ["N", 0.1652, 0.1612, 0.0125], ["N", 0.3361, 0.5029, 0.0134], ["N", 0.5033, 0.8375, 0.0129], ["N", 0.5038, 0.3327, 0.0136], ["N", 0.669, 0.6705, 0.0135], ["N", 0.8313, 0.0, 0.0141], ["N", 0.68, 0.172, 0.0112], ["N", 0.8391, 0.5038, 0.0136], ["N", 0.9975, 0.8319, 0.0154], ["N", 0.0121, 0.344, 0.0147], ["Ga", 0.1678, 0.6686, 0.055], ["Ga", 0.3348, 0.0008, 0.0557], ["Ga", 0.1655, 0.1654, 0.0543], ["Ga", 0.3328, 0.5004, 0.0547], ["Ga", 0.5009, 0.8339, 0.0542], ["Ga", 0.5, 0.3328, 0.0554], ["Ga", 0.6675, 0.6688, 0.0549], ["Ga", 0.8321, 0.9989, 0.0547], ["Ga", 0.6687, 0.1666, 0.0543], ["Ga", 0.8346, 0.5014, 0.0553], ["Ga", 0.9992, 0.8335, 0.0557], ["Ga", 0.0019, 0.3344, 0.0555], ["N", 0.0, 0.5, 0.0686], ["N", 0.1667, 0.8333, 0.0686], ["N", 0.0, 0.0, 0.0686], ["N", 0.1667, 0.3333, 0.0686], ["N", 0.3333, 0.6667, 0.0686], ["N", 0.3333, 0.1667, 0.0686], ["N", 0.5, 0.5, 0.0686], ["N", 0.6667, 0.8333, 0.0686], ["N", 0.5, 0.0, 0.0686], ["N", 0.6667, 0.3333, 0.0686], ["N", 0.8333, 0.6667, 0.0686], ["N", 0.8333, 0.1667, 0.0686], ["Ga", 0.0, 0.5, 0.11], ["Ga", 0.1667, 0.8333, 0.11], ["Ga", 0.0, 0.0, 0.11], ["Ga", 0.1667, 0.3333, 0.11], ["Ga", 0.3333, 0.6667, 0.11], ["Ga", 0.3333, 0.1667, 0.11], ["Ga", 0.5, 0.5, 0.11], ["Ga", 0.6667, 0.8333, 0.11], ["Ga", 0.5, 0.0, 0.11], ["Ga", 0.6667, 0.3333, 0.11], ["Ga", 0.8333, 0.6667, 0.11], ["Ga", 0.8333, 0.1667, 0.11], ["N", 0.1667, 0.6667, 0.1236], ["N", 0.3333, 1.0, 0.1236], ["N", 0.1667, 0.1667, 0.1236], ["N", 0.3333, 0.5, 0.1236], ["N", 0.5, 0.8333, 0.1236], ["N", 0.5, 0.3333, 0.1236], ["N", 0.6667, 0.6667, 0.1236], ["N", 0.8333, 1.0, 0.1236], ["N", 0.6667, 0.1667, 0.1236], ["N", 0.8333, 0.5, 0.1236], ["N", 0.0, 0.8333, 0.1236], ["N", 1.0, 0.3333, 0.1236], ["Ga", 0.1667, 0.6667, 0.165], ["Ga", 0.3333, 1.0, 0.165], ["Ga", 0.1667, 0.1667, 0.165], ["Ga", 0.3333, 0.5, 0.165], ["Ga", 0.5, 0.8333, 0.165], ["Ga", 0.5, 0.3333, 0.165], ["Ga", 0.6667, 0.6667, 0.165], ["Ga", 0.8333, 1.0, 0.165], ["Ga", 0.6667, 0.1667, 0.165], ["Ga", 0.8333, 0.5, 0.165], ["Ga", 0.0, 0.8333, 0.165], ["Ga", 1.0, 0.3333, 0.165], ["N", 0.0, 0.5, 0.1786], ["N", 0.1667, 0.8333, 0.1786], ["N", 0.0, 0.0, 0.1786], ["N", 0.1667, 0.3333, 0.1786], ["N", 0.3333, 0.6667, 0.1786], ["N", 0.3333, 0.1667, 0.1786], ["N", 0.5, 0.5, 0.1786], ["N", 0.6667, 0.8333, 0.1786], ["N", 0.5, 0.0, 0.1786], ["N", 0.6667, 0.3333, 0.1786], ["N", 0.8333, 0.6667, 0.1786], ["N", 0.8333, 0.1667, 0.1786], ["Ga", 0.0, 0.5, 0.22], ["Ga", 0.1667, 0.8333, 0.22], ["Ga", 0.0, 0.0, 0.22], ["Ga", 0.1667, 0.3333, 0.22], ["Ga", 0.3333, 0.6667, 0.22], ["Ga", 0.3333, 0.1667, 0.22], ["Ga", 0.5, 0.5, 0.22], ["Ga", 0.6667, 0.8333, 0.22], ["Ga", 0.5, 0.0, 0.22], ["Ga", 0.6667, 0.3333, 0.22], ["Ga", 0.8333, 0.6667, 0.22], ["Ga", 0.8333, 0.1667, 0.22], ["N", 0.1667, 0.6667, 0.2336], ["N", 0.3333, 1.0, 0.2336], ["N", 0.1667, 0.1667, 0.2336], ["N", 0.3333, 0.5, 0.2336], ["N", 0.5, 0.8333, 0.2336], ["N", 0.5, 0.3333, 0.2336], ["N", 0.6667, 0.6667, 0.2336], ["N", 0.8333, 1.0, 0.2336], ["N", 0.6667, 0.1667, 0.2336], ["N", 0.8333, 0.5, 0.2336], ["N", 0.0, 0.8333, 0.2336], ["N", 1.0, 0.3333, 0.2336], ["H", 0.3333, 1.0, 0.2552], ["H", 0.1667, 0.1667, 0.2552], ["H", 0.3333, 0.5, 0.2552], ["H", 0.5, 0.8333, 0.2552], ["H", 0.6667, 0.6667, 0.2552], ["H", 0.6667, 0.1667, 0.2552], ["H", 0.8333, 0.5, 0.2552], ["H", 0.0, 0.8333, 0.2552], ["H", 1.0, 0.3333, 0.2552], ["O", 0.6543, 0.5117, 0.9137], ["O", 0.1927, 0.1858, 0.7235], ["O", 0.0538, 0.3534, 0.8192], ["O", 0.8807, 0.6674, 0.6324], ["O", 0.2774, 0.8286, 0.8027], ["O", 0.9861, 0.0377, 0.63], ["Si", 0.8844, 0.5639, 0.7137], ["O", 0.4444, 0.21, 0.7318], ["O", 0.0123, 0.5597, 0.8109], ["O", 0.5878, 0.7833, 0.9614], ["Si", 0.1313, 0.8134, 0.7422], ["O", 0.1747, 0.7392, 0.8513], ["O", 0.3939, 0.3084, 0.6711], ["O", 0.9005, 0.4412, 0.6311], ["O", 0.9946, 0.4183, 0.8754], ["O", 0.1648, 0.9406, 0.9698], ["O", 0.3393, 0.803, 0.6766], ["O", 0.0258, 0.8994, 0.9214], ["O", 0.7283, 0.394, 0.9576], ["Si", 0.0317, 0.1406, 0.7171], ["O", 0.8882, 0.916, 0.7849], ["O", 0.5615, 0.877, 0.9105], ["O", 0.1951, 0.2962, 0.6383], ["O", 0.7769, 0.1069, 0.6361], ["Si", 0.6909, 0.5205, 0.9466], ["O", 0.1356, 0.7419, 0.9375], ["O", 0.3155, 0.0068, 0.8342], ["Si", 0.4409, 0.1009, 0.9393], ["O", 0.8417, 0.6549, 0.7814], ["Si", 0.3401, 0.3961, 0.8494], ["O", 0.2307, 0.8535, 0.6299], ["Si", 0.6056, 0.2126, 0.885], ["O", 0.4136, 0.762, 0.8315], ["O", 0.9005, 0.0541, 0.9209], ["Si", 0.0299, 0.6787, 0.8344], ["O", 0.4903, 0.4787, 0.8673], ["O", 0.0061, 0.7262, 0.7197], ["O", 0.3872, 0.3485, 0.9153], ["O", 0.0216, 0.1386, 0.6824], ["O", 0.0137, 0.496, 0.9595], ["Si", 0.3808, 0.3386, 0.9487], ["O", 0.9202, 0.9908, 0.7303], ["O", 0.3249, 0.2904, 0.7707], ["O", 0.9505, 0.4647, 0.72], ["O", 0.2898, 0.6451, 0.9624], ["O", 0.231, 0.5702, 0.7925], ["Si", 0.3504, 0.4124, 0.6548], ["O", 0.9002, 0.5163, 0.9143], ["Si", 0.382, 0.1683, 0.8397], ["Si", 0.7136, 0.6003, 0.7593], ["Si", 0.045, 0.4151, 0.7363], ["O", 0.4135, 0.1858, 0.6287], ["O", 0.622, 0.9333, 0.6755], ["Si", 0.568, 0.9528, 0.7735], ["O", 0.9757, 0.2055, 0.9681], ["O", 0.7315, 0.3614, 0.8765], ["Si", 0.9204, 0.5703, 0.6517], ["O", 0.6234, 0.7444, 0.8126], ["Si", 0.5948, 0.7712, 0.9275], ["O", 0.4907, 0.028, 0.9618], ["Si", 0.1309, 0.431, 0.8904], ["Si", 0.3532, 0.5415, 0.7116], ["Si", 0.2363, 0.7373, 0.6499], ["Si", 0.324, 0.8586, 0.8376], ["Si", 0.8674, 0.4108, 0.9399], ["O", 0.0028, 0.7982, 0.8213], ["O", 0.1914, 0.5686, 0.9109], ["P", 0.5723, 0.8299, 0.8257], ["O", 0.5347, 0.4707, 0.9622], ["Si", 0.8943, 0.9129, 0.9325], ["O", 0.6585, 0.8438, 0.631], ["Si", 0.4424, 0.3784, 0.7945], ["Si", 0.1699, 0.6191, 0.941], ["Si", 0.5654, 0.9394, 0.879], ["Si", 0.806, 0.9056, 0.7554], ["Si", 0.2865, 0.7273, 0.7799], ["O", 0.3008, 0.0012, 0.9219], ["O", 0.393, 0.2014, 0.9597], ["O", 0.4166, 0.912, 0.8688], ["O", 0.4799, 0.1994, 0.8672], ["O", 0.7489, 0.5266, 0.7332], ["O", 0.444, 0.7919, 0.7681], ["O", 0.7076, 0.9752, 0.7577], ["O", 0.2591, 0.3428, 0.9643], ["O", 0.18, 0.707, 0.7543], ["O", 0.465, 0.5007, 0.6319], ["O", 0.4607, 0.711, 0.71], ["P", 0.6463, 0.9659, 0.6435], ["O", 0.6641, 0.1067, 0.8819], ["O", 0.8923, 0.9172, 0.9666], ["O", 0.5102, 0.0577, 0.7645], ["O", 0.2792, 0.2283, 0.8501], ["O", 0.5604, 0.2072, 0.9185], ["O", 0.9936, 0.255, 0.7282], ["O", 0.9151, 0.6026, 0.8596], ["O", 0.2815, 0.6405, 0.6316], ["O", 0.47, 0.2695, 0.8131], ["O", 0.8389, 0.2584, 0.9324], ["O", 0.2669, 0.9479, 0.7297], ["Si", 0.9551, 0.2057, 0.9337], ["O", 0.0815, 0.8736, 0.7678], ["Si", 0.5081, 0.4947, 0.9005], ["O", 0.2023, 0.0751, 0.6597], ["Si", 0.8892, 0.4776, 0.8798], ["O", 0.6038, 0.9672, 0.8079], ["O", 0.2412, 0.436, 0.8681], ["O", 0.488, 0.6155, 0.9152], ["O", 0.5765, 0.4895, 0.7765], ["O", 0.4344, 0.1036, 0.6778], ["Si", 0.3475, 0.2824, 0.7369], ["P", 0.3675, 0.1612, 0.6603], ["P", 0.0742, 0.465, 0.8], ["O", 0.0808, 0.6436, 0.6626], ["O", 0.0071, 0.4146, 0.7699], ["O", 0.3143, 0.4915, 0.6786], ["O", 0.5042, 0.979, 0.7162], ["O", 0.2105, 0.5051, 0.7283], ["O", 0.4132, 0.4443, 0.7247], ["O", 0.3813, 0.4474, 0.8171], ["Si", 0.9535, 0.8144, 0.7899], ["O", 0.5188, 0.97, 0.6317], ["O", 0.8134, 0.6511, 0.9618], ["Si", 0.1531, 0.8948, 0.9367], ["O", 0.7137, 0.7395, 0.7473], ["Si", 0.0925, 0.1307, 0.6536], ["O", 0.6408, 0.8883, 0.8559], ["Si", 0.4761, 0.8533, 0.6954], ["Si", 0.4326, 0.0553, 0.7341], ["O", 0.8317, 0.5337, 0.6809], ["O", 0.7485, 0.7923, 0.9198], ["O", 0.0862, 0.3088, 0.9144]]}, "definitions": "The barrier for holes is the channel's valence edge less the insulator's, and that for electrons is the insulator's conduction edge less the channel's. By our own rule, the glass's valence edge passes over one filled level for every 20 anions, which in oxides usually puts it 0.2 to 0.7 eV under the highest, and with nitrogen can put it further. Its conduction edge passes over up to as many empty levels that are spread over fewer than ten atoms.", "run_times": ["r²SCAN and HSE06 on the channel's crystal (4 atoms): 11 s on 16 vCPUs (Intel Xeon).", "melt, quench and vibrations of the glass with PET-MAD, 6 runs (116 atoms): 1,612 to 3,331 s each on 4 vCPUs (AMD EPYC, Intel Xeon).", "r²SCAN relaxation of the glass in the DFT code, 6 runs (116 atoms): 200 to 483 s each on 16 vCPUs (AMD EPYC).", "levels of the glass in the DFT code, once with HSE06 and twice with dielectric-dependent PBE0, 6 runs (116 atoms): 255 to 432 s each on 16 vCPUs (AMD EPYC, Intel Xeon).", "melt and quench of the insulator on the channel with PET-MAD, 10 runs (299 atoms): 1,452 to 3,161 s each on 16 vCPUs (AMD EPYC).", "r²SCAN relaxation of the stack in the DFT code, 10 runs (389 atoms): 347 to 1,696 s each on 16 vCPUs (AMD EPYC, Intel Xeon)."]}